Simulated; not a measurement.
{"formula": "Ba2MnNbO6", "space_group": "C2/c", "property": "band gap", "method": {"name": "HSE06, without phonons or spin–orbit coupling", "program": "dft", "known_error": "In our tests on 44 magnetic insulators of 3d metals, HSE06 missed the measured gap, mostly an edge of absorption, by 0.7 eV on average, and was usually too wide."}, "notes": ["Whether the gap is direct is judged in the zone of the magnetic cell, which is twice as large as the crystal's primitive cell and folds its bands.", "Excitations within a partly filled d shell can absorb light far below this gap.", "The remaining notes are on the crystal's structure and ground state.", "r²SCAN+U can choose the wrong magnetic order, or give one to a crystal that really has none."], "structure": {"cell": {"a": 9.834, "b": 5.824, "c": 9.861, "beta": 107.78}, "sites": [["Ba", "8f", 0.1249, 0.2418, 0.6254], ["Mn", "4c", 0.25, 0.25, 0], ["Nb", "4e", 0, 0.2624, 0.25], ["O", "8f", 0.1185, 0.0354, 0.3701], ["O", "8f", 0.1264, 0.2673, 0.1236], ["O", "8f", 0.1266, 0.4787, 0.873]], "relaxed_in": "r²SCAN+U (U = 1.7 eV on Mn)", "starting_structure": "a calculated one from the Materials Project"}, "values": {"band_gap_eV": 2.68, "gap_type": "direct", "least_direct_gap_eV": 2.68, "sizes_of_the_largest_moments_within_atomic_spheres_μB": {"Mn": 3.38}}, "ground_state": {"method": "r²SCAN+U", "program": "dft", "energy_above_hull_meV_per_atom": 2, "band_gap_eV": 1.22, "magnetic_order": "antiferromagnetic"}, "run_times": {"this_property": ["HSE06 single point with band energies (40 atoms, 18 k-points, bands at 8 k-points, spin-polarised): 79 s on 32 vCPUs (AMD EPYC)."]}}